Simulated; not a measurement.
{"property": "capture of carriers at a defect's level", "host": "diamond", "formula": "C", "space_group": "Fd-3m", "defect": "Si on a site of C next to Si on a site of C", "symbol": "Si_C–Si_C", "level": "(+1/0)", "series": ["Capture at the levels of Si_C–Si_C in diamond", "Capture at the (+1/0) level of Si_C in diamond, alone and with a neighbouring defect"], "method": "Every value is calculated by DFT, and not measured, in our plane-wave PAW DFT code. Each is under its method's name: the screened hybrid HSE06; DD-r²SCAN, which is r²SCAN with a share of 1/ε∞ = 0.173 of unscreened exact exchange; the middle-range hybrid HISS; or plain r²SCAN, whose gap is too narrow. The cell has 216 sites, on r²SCAN's lattice, with a shifted 2×2×2 k-mesh and smooth cutoffs centred on 390 eV (HSE06, DD-r²SCAN, HISS and r²SCAN). Each charge's start came from a search of many sites, shapes and spins in r²SCAN and HSE06, on an earlier build. HSE06 relaxed those starts. To find two states that a downhill path joins, one charge's structure is then given the other charge and relaxed. Each method relaxed both states at those spins, and followed each along the line through the minima, with closed shells kept unpolarised. Lower electronic states were searched for at both minima's structures, and not at the other points. The points take a looser SCF tolerance than the default, which moved a test's energy by under 0.2 meV. Where the carrier leaves its orbital on the defect, the difference of the two curves is extended as a straight line. Levels have Kumagai and Oba's correction (Phys. Rev. B 89, 195205), and count from that method's own band edges. Cross-sections follow Alkauskas, Yan and Van de Walle (Phys. Rev. B 90, 075202), on each method's anharmonic curves. All take HSE06's electron–phonon coupling with the bands within 26 meV of the edge, uncorrected for the cell's charge, and a point charge's Sommerfeld factor at HSE06's harmonic mean mass. That analysis is by our own code. There is no spin–orbit coupling, dispersion term, vibrational entropy or narrowing of the gap by vibrations.", "lab_check": {"result": "This kind missed most of the marks that were set before it was compared with measurements. Only its levels passed. The figures are HSE06's, mostly for Si, Ge and GaN, and no gate oxide or silicon nitride was checked.", "levels": "Passed in HSE06 and DD-r²SCAN, and missed in the other two. 55 of 57 were found, and missed by 0.13 eV on average (10% of the gap), and by up to 0.67. DD-r²SCAN's missed by 0.13, HISS's by 0.18 and r²SCAN's by 0.28. Differences within a host missed by 0.14 eV, which is 90% of their mean size, though those over 0.2 eV had the right sign in 93% of pairs. The only three in oxides (Ga₂O₃ and ZnO) were all about 0.4 eV too shallow (34 to 71% of their depth). HSE06's gaps of GaN and AlN are 8% too narrow, and the other hybrids' 5 to 16% too wide. Oxides' gaps may be further off.", "relaxation_energies": "Missed. 20 were too large by 0.17 eV on average (53% of the measured mean), as an offset and not a factor, and the other hybrids' were larger still. In GaN about 0.07 eV of that comes from how the measured ones are defined. Changes within a host were good to 28%, and those over 0.1 eV had the right sign in 96% of pairs. Ten phonon energies were 37% too low, largely as they leave out the ions beyond the cell.", "light": "Missed. All 16 energies were too low, by 0.45 eV on average (17%; DD-r²SCAN's missed by 12% and HISS's by 11%) and by up to 1.3 in ZnO, though changes over 0.2 eV within a host all had the right sign. Ten widths in GaN were within 11% on average, but their order was unreliable.", "cross_sections": "Missed badly. 30 of 44 got a value. The 16 that release under three times their relaxation energy were off by a median factor of 10, and by up to 10⁵. The other 14 were off by a median factor of about 6,000, and by up to 10¹⁰ or more, nearly all too low, as were all 7 at attractive centres.", "barriers": "Missed. The cross-sections' own had a value for only 11, which missed by 0.02 eV on average, or as much as their size. Of the 16 classical barriers on the curves, 8 were under 0.1 eV, and the rest were 0.12 to 2.3 eV. So a high barrier or a small cross-section here doesn't show that the real capture is slow."}, "known_error": "A random sample, of 69 levels of 25 defects, was repeated in HSE06 in a cell about twice as large, at one k-point. In gaps over 2 eV the levels moved by 0.3% of the gap on average, the relaxation energies by 1.5% of their mean and the barriers by 5% of theirs. In narrower gaps those were 1.3%, 7% and 27%, the last mostly in a few cases. Cross-sections typically moved under twofold, but at worst by over 10⁵ (in Ge). By the later, fuller set of those repeats, about one in nine distances between the minima, and one in seven Huang–Rhys factors, moved by 10% or more. Searching 26 crossings in all coordinates changed their barriers by about 20% of their mean, and lowered 5 by over 0.1 eV. In a small cell, VASP's HSE06 repeated 172 sums of the two relaxation energies to 0.3% of their mean in the wider gaps, and to 0.5% in the narrower. In one more it ended in another electronic state, and was 55% higher. A barrier that rests on an extended curve is rough. Searching 61 defects again, with three times the random moves, found a lower state at 7 of their 183 stable charges (4%).", "definitions": "Q is the mass-weighted distance along the straight line from the higher charge's minimum (x = 0) to the lower's (x = 1). A charge's relaxation energy is its energy at the other's structure above its own minimum. Its phonon energy is from the cell's curvature along Q about that minimum, and its Huang–Rhys factor counts the phonons in its relaxation. A barrier on the curves is the least classical energy at which the two states meet, with the carrier at its band's edge. Tunnelling or a crossing off the line can make a real activation energy far lower, and a repulsive centre's field adds to it. Marcus's is (released − λ)²/4λ, for the mean relaxation energy λ, where the two are within twofold. A capture is inverted if it releases more than the final charge's relaxation energy. Light's energies are vertical ones, between the level and that band's edge. They're given where they lie in the gap and both charges keep the carrier on the defect, and don't show that it glows. A width is at half height, for a Gaussian. It takes one vibration along the line for all those in the cell, and so is narrower than they would give wherever soft and stiff ones both take part. A cross-section is for direct capture by many phonons alone, into one final structure, and is the coefficient over √(3kT/m), with the density-of-states mass. It leaves out capture through excited or hydrogen-like states, other vibrations, Auger capture and light, so a real one can be far larger. The carrier is taken to be in its band, though many oxides trap holes by themselves. A host's atom between the sites, with an empty site beside it, has sometimes just swung aside by about 1 Å, with its bonds whole. A small v is a vacancy.", "band_gap_eV": {"HSE06": 5.29, "DD-r²SCAN": 5.59, "HISS": 6.02, "r²SCAN": 4.36}, "level_above_valence_band_eV": {"HSE06": 0.36, "DD-r²SCAN": 0.48, "HISS": 0.57, "r²SCAN": 0.01}, "distance_between_the_minima_u½Å": {"HSE06": 0.6, "DD-r²SCAN": 0.6, "HISS": 0.63, "r²SCAN": 0.54}, "longest_move_of_an_atom_Å": {"HSE06": 0.04, "DD-r²SCAN": 0.04, "HISS": 0.05, "r²SCAN": 0.04}, "states": [{"charge": 1, "net_spin_μB": 1, "structure_in_HSE06": "One Si lies on a 4-fold site of C, with 3 C at 1.70 Å and 1 Si at 2.06 Å. One Si lies on a 4-fold site of C, with 3 C at 1.70 Å and 1 Si at 2.06 Å. Those two atoms are 2.06 Å apart.", "relaxation_is_a_rough_one_from_an_extended_curve_in": "r²SCAN", "relaxation_energy_eV": {"HSE06": 0.35, "DD-r²SCAN": 0.35, "HISS": 0.41, "r²SCAN": 0.26}, "phonon_energy_meV": {"HSE06": 88, "DD-r²SCAN": 89, "HISS": 90, "r²SCAN": 86}, "Huang_Rhys_factor": {"HSE06": 3.9, "DD-r²SCAN": 4.0, "HISS": 4.5, "r²SCAN": 3.0}}, {"charge": 0, "net_spin_μB": 0, "structure_in_HSE06": "One Si lies on a 4-fold site of C, with 3 C at 1.71 Å and 1 Si at 1.97 Å. One Si lies on a 4-fold site of C, with 3 C at 1.71 Å and 1 Si at 1.97 Å. Those two atoms are 1.97 Å apart.", "relaxation_energy_eV": {"HSE06": 0.41, "DD-r²SCAN": 0.42, "HISS": 0.48, "r²SCAN": 0.33}, "phonon_energy_meV": {"HSE06": 101, "DD-r²SCAN": 102, "HISS": 104, "r²SCAN": 100}, "Huang_Rhys_factor": {"HSE06": 4.1, "DD-r²SCAN": 4.1, "HISS": 4.6, "r²SCAN": 3.3}}], "electron_capture": {"reaction": "Si_C–Si_C(+1) + e⁻ → Si_C–Si_C(0)", "centre": "attractive", "energy_released_eV": {"HSE06": 4.93, "DD-r²SCAN": 5.1, "HISS": 5.45, "r²SCAN": 4.35}, "barrier_on_the_curves_eV": {"HSE06": "over 2.5", "DD-r²SCAN": "over 2.5", "HISS": "over 2.5", "r²SCAN": "over 2.5"}, "Marcus's_barrier_eV": {"HSE06": "over 2.5", "DD-r²SCAN": "over 2.5", "HISS": "over 2.5", "r²SCAN": "over 2.5"}, "emitted_light_eV": {"HSE06": 4.52, "DD-r²SCAN": 4.68, "HISS": 4.97, "r²SCAN": 4.02}, "its_width_at_0_K_eV": {"HSE06": 0.48, "DD-r²SCAN": 0.49, "HISS": 0.52, "r²SCAN": 0.44}, "absorbed_light_that_frees_the_carrier_eV": {"HSE06": 5.28, "DD-r²SCAN": 5.46, "HISS": 5.86}, "doubts_on_the_cross_section": "In HSE06 the capture releases over three times its relaxation energy, where one vibration gives far too little, and other routes usually take over. An attractive centre often captures much faster through its hydrogen-like states.", "direct_multiphonon_cross_section_at_300_K_cm²": {"HSE06": "under 1e-24", "DD-r²SCAN": "under 1e-24", "HISS": "under 1e-24", "r²SCAN": "under 1e-24"}, "in_HSE06": {"coupling_eV_per_u½Å": 0.02, "coupling_taken_at": "Si_C–Si_C(0)", "Sommerfeld_factor_at_300_K": 17.0}}, "hole_capture": {"reaction": "Si_C–Si_C(0) + h⁺ → Si_C–Si_C(+1)", "centre": "neutral", "energy_released_eV": {"HSE06": 0.36, "DD-r²SCAN": 0.48, "HISS": 0.57, "r²SCAN": 0.01}, "barrier_rests_on_an_extended_curve_in": "HSE06 and DD-r²SCAN", "barrier_on_the_curves_eV": {"HSE06": 0.0, "DD-r²SCAN": 0.01, "HISS": 0.02, "r²SCAN": 0.07}, "Marcus's_barrier_eV": {"HSE06": 0.0, "DD-r²SCAN": 0.01, "HISS": 0.01, "r²SCAN": 0.07}, "emitted_light_eV": {"DD-r²SCAN": 0.13, "HISS": 0.16}, "absorbed_light_that_frees_the_carrier_eV": {"HSE06": 0.77, "DD-r²SCAN": 0.9, "HISS": 1.05, "r²SCAN": 0.34}, "direct_multiphonon_cross_section_at_300_K_cm²": {"HSE06": 2.1e-14, "DD-r²SCAN": 1.9e-14, "HISS": 1.9e-14, "r²SCAN": 1.7e-15}, "its_range_among_the_hybrids_in_decades": 0.0, "in_HSE06": {"coupling_eV_per_u½Å": 0.18, "coupling_taken_at": "Si_C–Si_C(+1)", "Sommerfeld_factor_at_300_K": 1.0, "coefficient_at_300_K_cm³_per_s": 3.1e-07, "cross_section_cm²": {"150 K": 3e-14, "450 K": 1.6e-14}, "its_activation_energy_near_300_K_eV": -0.01}}, "agreement_between_methods": {"the_level_lies": {"in the gap's lower half": "HSE06, DD-r²SCAN, HISS and r²SCAN"}, "the_lower_barrier_on_the_curves_is": {"the hole's": "HSE06, DD-r²SCAN, HISS and r²SCAN"}, "the_electron's_capture_is": {"inverted": "HSE06, DD-r²SCAN, HISS and r²SCAN"}, "the_hole's_capture_is": {"inverted": "HSE06, DD-r²SCAN and HISS", "not inverted": "r²SCAN"}, "range_of_λ_among_the_hybrids_as_percent_of_its_mean": 17}, "atoms_in_HSE06": {"orbital_that_takes_the_carrier": "By Löwdin's projections at x = 0.5 and one k-point, which can make like atoms differ, it has 22% on Si1 (mostly p) and 22% on Si2 (mostly p), and 6% on the half of the atoms that is furthest from the defect.", "bonds_and_near_distances_that_change_most_Å_from_+1_to_0": ["Si1–Si2 2.062 → 1.973", "C5–C7 1.545 → 1.513", "C10–C1 1.545 → 1.513", "C3–C8 1.545 → 1.513", "C6–C11 1.545 → 1.513", "C4–C9 1.545 → 1.513"], "columns": "atom | place at x = 0, in Å from the defect's middle | move to x = 1, in Å | moments at x = 0 and 1, in μB", "nearest_atoms": ["Si1 | 0.59 0.59 0.59 | -0.03 -0.03 -0.03 | 0.21 0.00", "Si2 | -0.59 -0.59 -0.59 | 0.03 0.03 0.03 | 0.21 0.00", "C1 | -1.45 -1.45 0.60 | -0.02 -0.02 -0.03 | 0.04 0.00", "C2 | 1.45 -0.60 1.45 | 0.02 0.03 0.02 | 0.04 0.00", "C3 | -1.45 0.60 -1.45 | -0.02 -0.03 -0.02 | 0.04 0.00", "C4 | 1.45 1.45 -0.60 | 0.02 0.02 0.03 | 0.04 0.00", "C5 | 0.60 -1.45 -1.45 | -0.03 -0.02 -0.02 | 0.04 0.00", "C6 | -0.60 1.45 1.45 | 0.03 0.02 0.02 | 0.04 0.00", "C7 | -0.43 -2.27 -2.27 | 0.00 -0.01 -0.01 | 0.02 0.00", "C8 | -2.27 -0.43 -2.27 | -0.01 0.00 -0.01 | 0.02 0.00", "C9 | 2.27 2.27 0.43 | 0.01 0.01 0.00 | 0.02 0.00", "C10 | -2.27 -2.27 -0.43 | -0.01 -0.01 0.00 | 0.02 0.00", "C11 | 0.43 2.27 2.27 | 0.00 0.01 0.01 | 0.02 0.00"]}, "curves_in_HSE06": {"columns": "x | Q in u½Å | the cell's energy in eV above its own minimum, of Si_C–Si_C(+1) | of Si_C–Si_C(0). Brackets mark a point that the curve leaves out, as one charge's electrons are changing their state there or before it, and a dash one that wasn't obtained.", "points": ["-2.96 | -1.77 | 2.585 | 5.311", "-2.13 | -1.27 | 1.387 | 3.504", "-1.36 | -0.82 | 0.588 | 2.099", "-0.64 | -0.38 | 0.134 | 1.059", "0.00 | 0.00 | 0.000 | 0.409", "0.25 | 0.15 | 0.021 | 0.234", "0.50 | 0.30 | 0.085 | 0.106", "0.75 | 0.45 | 0.193 | 0.027", "1.00 | 0.60 | 0.346 | 0.000", "1.57 | 0.94 | (0.867) | 0.148", "2.15 | 1.29 | (1.451) | 0.614", "2.71 | 1.62 | – | 1.414", "3.28 | 1.97 | – | 2.616"]}, "repeats": {"HSE06_in_96_sites_at_one_k_point": {"level_above_valence_band_eV": 0.42, "distance_u½Å": 0.56, "relaxation_energies_eV": [0.32, 0.38], "barriers_eV": {"electron": "over 2.5", "hole": 0.01}, "sum_of_that_cell's_own_two_relaxation_energies_at_those_structures_eV": {"HSE06 in our DFT code": 0.702, "HSE06 in VASP 6.6.1, at 600 eV": 0.702, "the RPA on HSE06's orbitals, in our DFT code, for which one k-point is rough, above all in a narrow gap": 0.753}}, "HSE06_in_512_sites_at_one_k_point": {"level_above_valence_band_eV": 0.36, "distance_u½Å": 0.62, "relaxation_energies_eV": [0.33, 0.4], "barriers_eV": {"electron": "over 2.5", "hole": 0.0}, "cross_sections_at_300_K_cm²": {"electron": "under 1e-24", "hole": 2.9e-14}}}, "host_crystal": {"primitive_cell_Å": ["0.0000 1.7799 -1.7799", "-1.7799 -1.7799 0.0000", "0.0000 1.7799 1.7799"], "supercell_matrix": [[-3, 0, 3], [-3, 0, -3], [-3, -6, -3]], "nearest_image_Å": 10.7, "means_over_directions_in_r²SCAN": {"optical_permittivity": 5.78, "static_permittivity": 5.78}, "masses_of_one_band_and_valley_in_HSE06": {"electron": {"density_of_states": 0.48, "harmonic_mean": 0.37}, "hole": {"density_of_states": 0.61, "harmonic_mean": 0.33}}}, "notes_on_the_results": {"notes_with_values_in_HSE06_unless_they_name_another_method": ["In the search for starts this pair at +1 and 0 lay above its separated parts at every Fermi level, so there it isn't bound, and would last only while they can't move."]}, "run_times": ["HSE06 relaxation and search for lower electronic states in our DFT code, 3 runs (216 atoms): 21 to 25 s each on one H100.", "HSE06 in our DFT code: both charges' relaxations, the points of both curves, and the searches for lower electronic states, 3 runs (96 to 512 atoms): 61 to 302 s each on one H100.", "HSE06 relaxation of the perfect supercell, and band edges in the primitive cell, in our DFT code (216 atoms): 9 s on one H200.", "HSE06 electron–phonon couplings with the band edges in our DFT code, 2 runs (216 to 512 atoms): 109 to 362 s each on one H100.", "DD-r²SCAN in our DFT code: both charges' relaxations, the points of both curves, and the searches for lower electronic states (216 atoms): 174 s on one H100.", "DD-r²SCAN relaxation of the perfect supercell, and band edges in the primitive cell, in our DFT code (216 atoms): 15 s on one H200.", "HISS in our DFT code: both charges' relaxations, the points of both curves, and the searches for lower electronic states (216 atoms): 210 s on one H100.", "HISS relaxation of the perfect supercell, and band edges in the primitive cell, in our DFT code (216 atoms): 27 s on one H200.", "r²SCAN in our DFT code: both charges' relaxations, the points of both curves, and the searches for lower electronic states (216 atoms): 1,067 s on 32 vCPUs (Intel Xeon Platinum 8488C).", "r²SCAN relaxation of the perfect supercell, and band edges in the primitive cell, in our DFT code (216 atoms): 27 s on 32 vCPUs (Intel Xeon).", "HSE06 relaxation of the perfect supercell, and band edges in the primitive cell, in our DFT code, 2 runs (96 to 512 atoms): 13 to 14 s each on one H100.", "two points in the RPA on HSE06's orbitals in our DFT code, in the small cell, 2 runs (96 atoms): 45 to 72 s each on one H100."]}